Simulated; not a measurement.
{"formula": "Ni(H2PO4)2·2H2O", "space_group": "P2_1/c", "property": "refractive index and optical absorption", "method": {"name": "r²SCAN+U+rVV10 by independent particles, moved to HSE06's gap, without excitons, local fields, phonons or spin–orbit coupling", "program": "dft", "known_error": "We have no test on magnets, and in our tests on 54 other crystals with direct gaps over 1.2 eV, it missed the refractive index measured below the gap by 3% on average."}, "notes": ["In a magnet one shift for all transitions is crude, and those within an ion's own shell, which colour many such crystals, are missing. Local fields would lower the index and the absorption most for light polarised perpendicular to its layers. In our tests on four layered semiconductors, that index less the one within the layers was 0.2 to 0.6 too high, so a large birefringence may be half the real one, and a small one many times too small or of the wrong sign.", "The onsets share the error of HSE06's gap. In our tests on 44 magnetic insulators of 3d metals, HSE06 missed the measured gap, mostly an edge of absorption, by 0.7 eV on average, and was usually too wide.", "Coordinates of k are in the reciprocal axes of the conventional cell.", "The remaining notes are on the crystal's structure and ground state.", "In our tests on oxides of divalent Mn or Ni, the gap in r²SCAN with a U was mostly too narrow, by up to 1.8 eV.", "r²SCAN+U+rVV10 can choose the wrong magnetic order, or give one to a crystal that really has none."], "structure": {"cell": {"a": 5.211, "b": 9.792, "c": 8.569, "beta": 124.29}, "sites": [["Ni", "2a", 0, 0, 0], ["H", "4e", 0.1199, 0.2209, 0.5095], ["H", "4e", 0.4126, 0.5755, 0.3393], ["H", "4e", 0.4244, 0.0487, 0.7323], ["H", "4e", 0.4641, 0.611, 0.1017], ["P", "4e", 0.0986, 0.7156, 0.8387], ["O", "4e", 0.0127, 0.1678, 0.8578], ["O", "4e", 0.1325, 0.6306, 0.3631], ["O", "4e", 0.1393, 0.1651, 0.6154], ["O", "4e", 0.4167, 0.6431, 0.9777], ["O", "4e", 0.462, 0.0363, 0.2047]], "relaxed_in": "r²SCAN+U+rVV10 (U = 2.4 eV on Ni)", "starting_structure": "a calculated one from the Materials Project"}, "values": {"refractive_index_at_long_wavelengths": 1.58, "electronic_permittivity": 2.5, "refractive_index_at_589_nm": 1.59, "refractive_index_at_589_nm_by_polarisation": {"perpendicular to the bc plane": 1.57, "along b": 1.6, "along c": 1.61}, "birefringence_at_long_wavelengths": 0.048, "birefringence_at_589_nm": 0.05, "abbe_number": 79, "onset_of_direct_absorption_at_1_per_μm_eV": 6.13, "onset_above_band_gap_eV": 0.08, "onset_of_direct_absorption_at_10_per_μm_eV": 7.06, "direct_absorption_at_589_nm_per_μm": 0, "efficiency_of_an_ideal_solar_cell_0.5_μm_thick_by_direct_absorption_percent": 0.0}, "ground_state": {"method": "r²SCAN+U+rVV10", "program": "dft", "energy_above_hull_meV_per_atom": 0, "magnetic_order": "antiferromagnetic"}, "notes_on_the_results": {"notes": ["Every transition is moved up by 1.26 eV, which makes the least direct gap 6.09 eV, as in HSE06. The band gap in HSE06 is 6.05 eV, and without phonons nothing is absorbed between the two.", "The transition across r²SCAN+U+rVV10's least direct gap, at the zone-boundary point k = (0.5, 0, 0), is forbidden or nearly so: its Kane energy 2|p|²/m is under 0.01 eV. No transition at that point up to 3.0 eV higher has a mean Kane energy of 1 eV.", "Some polarisation reaches 1 per μm at 6.12 eV, and at 6.62 eV all of them do, a spread of 0.49 eV. The first polarisation lies along b and the last at 21° from a, 90° apart.", "Up to 13 eV, the mean ε₂, smoothed, has a peak of 0.35 at 7.1 eV."]}, "run_times": {"this_property": ["HSE06 single point with band energies (42 atoms, 20 k-points, bands at 6 k-points, spin-polarised): 65 s on 16 vCPUs (AMD EPYC).", "r²SCAN+U+rVV10 single point with independent-particle optics, 2 runs (42 atoms, 108 k-points, spin-polarised): 2.0 min (1 k-point for the optics, 75 empty bands) and 17 min (104 empty bands) on 16 vCPUs (AMD EPYC).", "Together these used 5.2 vCPU-hours."]}}